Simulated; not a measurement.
{"material": "amorphous Ge₅Se₉₅", "family": "selector and phase-change alloys", "design": {"base": "Se", "second": "Ge", "second_percent": 5, "third": null, "third_percent": 0, "fourth": null, "fourth_percent": 0}, "nominal_atomic_percent": {"Ge": 5.0, "Se": 95.0}, "method": "One cell of this glass, which learned potentials quenched from the melt and DFT then relaxed. One cell's values scatter about the glass's. The melts were cooled under a load, which was chosen to bring six trial glasses near their measured densities. So fast a quench leaves more disorder than a real glass has, and the composition may really crystallise or unmix. VASP then calculated the cells in r²SCAN+rVV10 at one k-point, without spin. A cell counts as relaxed if no force is over 0.15 eV/Å. A learned potential proposes how the ions follow a strain or a field, and directions in which it slides are pinned. That can leave one cell's modulus a fifth too high. The moduli are Voigt's averages, an upper bound. Neighbours are counted within 0.4 Å of the sum of their covalent radii but not across four-membered rings, and their means are over the atoms. The mean bond length averages each kind of bond's median. The formation energy is from the elements' crystals and molecules, whose runs had their own cutoff and k-meshes, with no correction. The electrons' responses are plain r²SCAN's. The spectrum is of independent electrons on a finer mesh, with the empty bands raised by HSE06's shift. Tauc's line is fitted where α is 100,000 to 400,000 per cm. The index is at 1550 nm, from that spectrum alone. The index leaves out the defects' absorption, below the Tauc gap or under 0.25 eV in r²SCAN. A nearly gapless cell's index can be a fifth from the others'.", "check_against_measurements": {"summary": "Against measurements on chalcogenide films and glasses, this method's mean error, and its root-mean-square error in a change, were: density 3% low and 4% (32 cases, and 1 with no value); Young's modulus 14% low and 20% (32 cases); index 7% high and 11% (18 cases); dielectric constant κ 4% high and 24% (8 cases, and 2 with no value); Tauc gap 22% low and 29% (27 cases). Over amorphous materials of all sorts, they were 1% high and 2% for 50 bond lengths, and 1% high and 13% for 53 coordination numbers. Between like materials the Tauc gap did no better than predicting no change. There were too few cases to judge dielectric constant κ. No formation energy or thermal conductivity was compared.", "properties": {"density": {"bar": "met", "least_change_taken_as_resolved": "10%"}, "Young's modulus": {"bar": "missed, with an error in a change of 20%, against a bar of 13% and 44% for predicting no change", "least_change_taken_as_resolved": "22%"}, "refractive index": {"bar": "missed, with an error in a change of 11%, against a bar of 3.5% and 22% for predicting no change", "least_change_taken_as_resolved": "13%"}, "mean bond length": {"bar": "missed, with an error in a change of 2.7% among films, against a bar of 2% and 22% for predicting no change", "least_change_taken_as_resolved": "4%"}, "mean coordination number": {"bar": "missed, with an error in a change of 13% (15% among films), against a bar of 10% and 69% for predicting no change", "least_change_taken_as_resolved": "17%"}}, "failed": {"Tauc gap, between like materials": "an error in a change of 29%, against a bar of 9% and 24% for predicting no change"}}, "atoms_in_the_cell": {"Ge": 5, "Se": 95}, "density_g_per_cm3": 4.219, "youngs_modulus_gpa": 11.545, "mean_coordination": 2.1, "mean_bond_length_angstrom": 2.366, "formation_energy_ev_per_atom": 0.055, "static_dielectric_constant": 9.989, "refractive_index": 2.68, "tauc_gap_ev": 1.349, "bulk_modulus_gpa": 10.018, "shear_modulus_gpa": 4.414, "electronic_dielectric_constant": 7.09, "hse06_gap_between_levels_at_gamma_ev": 1.747, "failures": [], "structure_from_the_learned_potential": {"cubic_cell_side_angstrom": 14.675, "positions_angstrom": {"Ge": [[4.147, 8.144, 4.372], [8.721, 11.534, 4.188], [7.344, 14.613, 3.258], [0.776, 10.741, 12.953], [1.698, 14.019, 12.759]], "Se": [[1.21, 1.138, 2.528], [7.987, 2.748, 1.036], [14.328, 5.168, 2.96], [6.755, 1.913, 12.045], [6.765, 5.254, 13.154], [10.505, 6.572, 3.22], [4.863, 2.289, 2.657], [11.66, 10.01, 11.246], [8.091, 9.833, 13.258], [9.008, 7.257, 1.369], [10.274, 3.227, 1.209], [5.331, 9.712, 8.549], [12.72, 2.811, 8.254], [10.639, 13.766, 10.771], [12.279, 1.301, 13.424], [9.966, 8.585, 5.66], [13.353, 5.059, 8.436], [9.829, 1.253, 10.204], [3.934, 10.391, 4.178], [3.795, 1.609, 14.184], [2.217, 13.296, 5.482], [13.25, 11.199, 10.098], [9.032, 6.026, 13.169], [0.656, 1.022, 9.751], [1.441, 4.214, 4.085], [1.798, 3.801, 7.506], [3.071, 10.764, 13.614], [2.002, 9.185, 7.153], [6.304, 5.811, 2.552], [4.543, 2.501, 12.06], [6.727, 14.468, 10.91], [1.909, 5.416, 13.945], [11.516, 14.596, 2.118], [13.175, 1.005, 0.869], [13.772, 12.04, 3.517], [3.432, 0.384, 2.589], [0.466, 12.111, 6.442], [14.187, 5.096, 14.016], [3.32, 14.403, 7.236], [10.835, 12.838, 8.651], [10.374, 3.289, 4.751], [11.138, 3.407, 13.726], [9.236, 7.553, 9.856], [2.213, 6.108, 11.677], [10.77, 10.314, 4.253], [0.703, 10.286, 10.611], [13.075, 5.997, 4.917], [11.775, 2.501, 10.427], [14.483, 8.78, 13.887], [9.707, 5.534, 10.977], [0.676, 2.046, 4.601], [9.173, 2.258, 6.437], [2.95, 6.867, 2.671], [11.731, 6.335, 7.366], [1.661, 9.812, 2.483], [9.042, 5.273, 4.476], [1.177, 12.144, 2.474], [13.324, 13.65, 6.128], [12.121, 12.345, 1.847], [7.54, 11.466, 2.129], [3.85, 8.866, 10.145], [7.247, 10.659, 5.884], [5.133, 8.495, 12.065], [5.842, 12.747, 3.151], [14.449, 12.822, 13.445], [12.741, 14.253, 8.265], [9.117, 3.833, 8.245], [5.627, 11.999, 9.16], [5.811, 5.676, 7.939], [6.549, 11.526, 13.529], [2.201, 14.076, 10.426], [5.028, 4.847, 5.869], [14.495, 8.375, 7.255], [4.718, 6.8, 1.124], [7.763, 0.436, 0.942], [3.813, 2.966, 6.559], [3.582, 13.076, 13.893], [1.522, 1.559, 13.639], [11.373, 8.33, 9.397], [8.998, 9.966, 7.306], [5.397, 13.302, 7.24], [7.948, 12.995, 12.159], [9.205, 13.85, 4.554], [10.776, 8.41, 0.326], [6.849, 3.783, 8.808], [1.788, 3.122, 9.741], [5.874, 6.318, 11.317], [13.674, 4.955, 11.742], [14.206, 9.181, 1.498], [9.882, 10.536, 0.077], [6.505, 7.592, 4.101], [3.238, 7.282, 6.446], [6.331, 1.772, 4.405], [13.844, 8.232, 4.993], [0.117, 6.945, 11.125]]}}, "structure_relaxed_by_dft": {"cubic_cell_side_angstrom": 14.574, "positions_angstrom": {"Ge": [[3.462, 7.847, 4.264], [8.72, 11.377, 4.051], [7.284, 14.413, 3.045], [1.015, 10.709, 12.762], [1.69, 13.999, 12.755]], "Se": [[1.321, 0.907, 2.508], [7.601, 2.621, 0.691], [14.171, 5.367, 2.248], [6.274, 1.784, 12.32], [7.142, 5.71, 13.398], [10.727, 6.517, 3.189], [4.727, 2.321, 2.73], [11.736, 9.393, 11.136], [8.431, 10.151, 12.882], [9.218, 7.64, 1.511], [9.616, 3.687, 1.186], [5.186, 9.403, 8.279], [12.56, 2.41, 8.461], [11.04, 13.355, 11.213], [11.954, 1.456, 14.058], [10.095, 8.507, 5.506], [13.278, 4.679, 8.432], [10.218, 0.992, 11.219], [2.351, 9.981, 4.422], [3.177, 1.982, 14.449], [1.618, 13.561, 6.002], [13.195, 10.917, 10.183], [9.427, 6.392, 12.948], [0.753, 0.671, 9.624], [1.454, 4.314, 3.203], [1.872, 3.43, 7.444], [3.378, 11.087, 13.083], [1.737, 8.873, 7.072], [6.083, 6.163, 2.541], [4.435, 3.095, 12.754], [5.707, 14.514, 10.833], [1.861, 5.416, 13.74], [11.69, 0.349, 2.868], [13.011, 1.807, 1.562], [14.22, 12.253, 3.662], [3.461, 0.383, 3.352], [0.366, 12.165, 7.556], [14.043, 4.984, 13.835], [3.338, 14.236, 7.396], [10.198, 12.57, 9.165], [10.299, 3.191, 4.618], [10.891, 3.592, 13.813], [9.232, 7.264, 9.451], [2.147, 6.054, 11.496], [10.852, 10.307, 4.158], [0.836, 10.128, 10.442], [12.95, 5.435, 4.831], [12.239, 2.099, 10.816], [0.236, 8.724, 13.884], [9.755, 5.44, 10.86], [0.541, 2.355, 4.195], [9.088, 2.126, 6.262], [2.659, 6.957, 2.143], [11.852, 5.763, 6.969], [2.21, 10.231, 1.981], [9.099, 5.299, 4.38], [1.541, 12.657, 2.338], [12.809, 12.045, 6.608], [12.379, 12.77, 2.262], [7.517, 11.205, 2.01], [3.858, 8.65, 10.073], [7.31, 10.526, 5.786], [5.354, 8.446, 11.846], [5.762, 12.561, 2.862], [14.382, 12.642, 13.331], [11.433, 13.715, 7.533], [9.197, 3.331, 8.308], [5.706, 11.652, 8.843], [6.177, 5.606, 7.662], [7.009, 11.902, 13.246], [2.351, 13.766, 10.475], [5.029, 4.659, 5.747], [13.959, 8.731, 6.43], [4.69, 7.031, 0.888], [7.952, 0.309, 0.796], [3.985, 2.748, 6.56], [3.501, 13.232, 14.116], [1.123, 1.641, 13.356], [11.348, 8.153, 9.098], [9.089, 9.841, 7.193], [5.229, 12.895, 6.922], [7.629, 13.404, 11.397], [9.042, 13.702, 4.5], [11.056, 8.615, 0.335], [6.908, 3.682, 8.72], [1.789, 2.818, 9.688], [6.072, 6.176, 11.432], [13.5, 4.977, 11.512], [14.517, 9.623, 1.432], [10.292, 10.73, 14.411], [5.887, 7.95, 4.087], [2.734, 6.877, 6.359], [6.433, 1.737, 4.218], [14.062, 7.573, 4.417], [0.058, 7.012, 11.013]]}}, "run_times": ["melt and quench on a learned NEP in LAMMPS, and an anneal on PET-MAD-S 1.6, 6 runs (100 atoms): 659 to 1,454 s each on 4 vCPUs (AMD EPYC, Intel Xeon).", "r²SCAN+rVV10 relaxation in VASP, 6 runs (100 atoms): 532 to 2,334 s each on 16 vCPUs (AMD EPYC, Intel Xeon).", "r²SCAN response to a field in VASP, 4 runs (100 atoms): 1,470 to 2,421 s each on 16 vCPUs (AMD EPYC, Intel Xeon).", "r²SCAN+rVV10 force constants in VASP, 4 runs (100 atoms): 501 to 752 s each on 16 vCPUs (AMD EPYC).", "r²SCAN+rVV10 elastic constants in VASP, 6 runs (100 atoms): 792 to 1,431 s each on 16 vCPUs (AMD EPYC, Intel Xeon).", "HSE06 levels in VASP, 4 runs (100 atoms): 128 to 249 s each on 16 vCPUs (AMD EPYC).", "r²SCAN optical spectrum in VASP, 4 runs (100 atoms): 661 to 989 s each on 16 vCPUs (AMD EPYC)."]}